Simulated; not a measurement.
{"formula": "K3LiRhO4", "space_group": "C2/c", "property": "orbital make-up of the electronic states", "method": {"name": "r²SCAN, with Löwdin's projections of the states", "program": "our DFT code", "known_error": "In our tests on 61 crystals, our DFT code and VASP agreed within 0.05 eV on a centre and 1 point on a share nine times in ten, but another choice of orbitals often changes a share by 10 to 60% of itself, and typically moves a centre by 0.1 eV, or by 0.3 for an early metal's d and 0.7 for a metal's p."}, "notes": ["Our DFT code projects the states on free atoms' orbitals, made orthogonal by Löwdin's method, and our own script averages over energy, so counts and shares are approximate.", "A shell's centre is the mean energy of the middle 80% of its filled states, over all its element's atoms, and its marks are the means around their 10% and 90% points. Its count includes its share of the bonds, so a formally empty shell has one too.", "What a shell has below the lowest energy that is counted, as in the 2s bands of N, O and F, is left out, so its count can be short.", "Energies are from the valence-band top, and states are counted down to −12 eV, or −17 for K 3p. A shell may have gaps between its marks, so its centre is a mean and needn't be a level. Weight in a distant band can pull a mark far out, and the centre too.", "The shares of the highest filled and the lowest empty state are means over any states that are degenerate with them. Those within 0.3 eV can differ, since a flatter band nearby can outweigh that state.", "The rest of the states lies in shells that aren't named, such as most elements' outer s, or in no orbital, as between the atoms. Most metals' empty p shells aren't projected on, so their neighbours' counts and shares take in part of that weight.", "The remaining notes are on the crystal's structure and ground state.", "r²SCAN can choose the wrong magnetic order, or give one to a crystal that really has none."], "caution": "The crystal's structure or ground state is in some doubt; see the notes after the results.", "values": {"filled_shells": {"K 3p": {"electrons_per_atom": 5.9, "centre_eV": -12.82, "lower_mark_eV": -13.2, "upper_mark_eV": -12.5}, "Rh 4d": {"electrons_per_atom": 7.0, "centre_eV": -3.24, "lower_mark_eV": -5.2, "upper_mark_eV": -0.4}, "O 2p": {"electrons_per_atom": 5.1, "centre_eV": -2.01, "lower_mark_eV": -4.5, "upper_mark_eV": -0.5}}, "shares_within_0.3_eV_of_the_valence_band_top_percent": {"O 2p": 64, "Rh 4d": 32, "the rest": 4}, "shares_within_0.3_eV_of_the_conduction_band_bottom_percent": {"Rh 4d": 50, "O 2p": 46, "the rest": 4}, "shares_of_the_highest_filled_state_percent": {"O 2p": 61, "Rh 4d": 35, "the rest": 4}, "shares_of_the_lowest_empty_state_percent": {"Rh 4d": 49, "O 2p": 45, "the rest": 5}}, "structure": {"cell": {"a": 10.67, "b": 9.595, "c": 5.847, "beta": 104.56}, "sites": [["K", "4e", 0, 0.0955, 0.25], ["K", "8f", 0.1551, 0.4106, 0.4771], ["Li", "4e", 0, 0.7696, 0.25], ["Rh", "4c", 0.25, 0.25, 0], ["O", "8f", 0.0892, 0.3234, 0.0304], ["O", "8f", 0.1573, 0.1381, 0.741]], "relaxed_in": "r²SCAN", "starting_structure": "a calculated one from the Open Quantum Materials Database"}, "ground_state": {"method": "r²SCAN", "program": "our DFT code", "energy_above_hull_meV_per_atom": 0, "magnetic_order": "antiferromagnetic"}, "notes_on_the_results": {"notes": ["The highest energy at which K 3p holds most of the states is −12.44 eV, and the next band begins 7.05 eV above that.", "The remaining notes are on the crystal's structure and ground state.", "Without a U, the gap in r²SCAN of a compound with moments on an open d shell can be several times too narrow.", "The ground state leaves out spin–orbit coupling, which is strong on Rh, and can change or remove the moments, and with them the order and any gap."]}, "run_times": {"this_property": ["Our DFT code, r²SCAN single point with density of states (36 atoms, 45 k-points, 360-point k-mesh for the density of states, spin-polarised): 3.0 min on 16 vCPUs (Intel Xeon)."]}}